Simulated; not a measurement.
{"step": "cyclo[C(C)CCHCHCH]* → CCHCHCHCC*", "face": "Al₃Sc(111)", "about": "Part of a network of reactions for the thermal atomic layer deposition of Al3Sc on itself. The slab was cut from the crystal at rev-vdW-DF2's lattice (a = 4.094 Å), and is 7.3 Å thick, with its lowest 50% of atoms held and Al and Sc outermost. In rev-vdW-DF2 it had the lowest surface energy of 9 endings of 5 low-index faces that aren't polar, each in its smallest cell, at chemical potentials midway between those of the film's equilibria with its two neighbouring solids. In rev-vdW-DF2's tests of this slab with Cl, CO and an adatom, a finer k-mesh than the energies' moved an energy of adsorption by up to 0.03 eV (2.3%), a wider cell (where the site was the same) by 0.04 eV (2.8%), and more held layers by 0.11 eV (7.6%), where the percentages are of those energies' mean size.", "method": "Plane-wave PAW DFT in our DFT code. rev-vdW-DF2 made the structures and vibrations, from starts that learned potentials proposed, and r²SCAN+rVV10, optB88-vdW and RPBE are single points on those structures. optB88-vdW is close kin to rev-vdW-DF2, so their agreement shows little, and RPBE has no dispersion, so it binds large fragments too weakly. A star marks what is adsorbed. Each fragment is alone in its cell on a clean face, where a film that grows is crowded and rough. Energies are electronic, with no zero-point energy unless they say so. The slab is Al48Sc16, with its lowest 32 atoms held, in a cell of 1.16 nm² by 25 Å, with a dipole correction. Its k-mesh is 2×2 shifted for structures and 3×3 shifted for energies, which are extrapolated from a Gaussian smearing of 0.2 eV. Each energy had a search for lower electronic states. rev-vdW-DF2's also tested for a magnet, and the other methods have spin only where it found one. Wavenumbers are with the slab held still, so by the reduced mass the stretch of a bond to one of its atoms is too low, by up to about half where that atom is much the lighter. Reactants and products are each at their lowest found, and apart, from runs that aren't among those timed here. Atoms count as bonded within 1.22 times the sum of their covalent radii plus 0.1 Å, and hollows of different stacking aren't told apart.", "search": "The learned potential PET-MAD began 18 scans and 40 guesses with the bonds half made, and refined the lowest, which it also tried at 24 other places. Another learned potential climbed from 32 copies of the lowest tops. DFT tried 4 of the lowest paths, and a lower one may exist. Moves between sites and conformers are taken to be faster than the step. One calculator jumped between all these structures, which is the likely cause of any warning on its trajectory's energy.", "known_errors": ["Against 15 barriers of small molecules on Ru, Rh, Ir and NiAl, derived from measurements (three are those of functionals that match molecular beams, one of them RPBE), the mean absolute error was 0.41 eV (46% of the mean size) in rev-vdW-DF2, 0.50 (55%) in r²SCAN+rVV10, 0.35 (39%) in optB88-vdW and 0.16 (18%) in RPBE. On average rev-vdW-DF2 put the 7 from the gas 0.56 eV (77%) too low, the 5 splittings on the surface 0.29 eV (31%) too low and the 3 recombinations 0.28 eV (22%) too high. In rev-vdW-DF2, 29 differences between them of over 0.2 eV (0.87 on average) were 58% off, and 86% had the right sign. So rev-vdW-DF2 missed our pass mark (0.2 eV and 25%, with differences under 50% off and 85% right in sign). RPBE met it. Trends between faces are barely tested. No measured case had a halogen, a precursor or a large ligand, or was on Mo or a silicide.", "A random 162 steps were searched again on PET-MAD alone, about three times as hard and from another seed. In rev-vdW-DF2 its top was over 0.1 eV lower (about 14% of a typical barrier) in 24, and that much higher in 11. Only 10 of the lower ones were converged saddles that lead to the products, and those were at most 0.5 eV lower.", "As a test of the program alone, VASP made r²SCAN+rVV10 single points on the same structures for 1099 steps of smaller fragments without spin. Its barriers differed from our DFT code's by a mean 0.004 eV (0.6% of their mean size), and by at most 0.03."], "outcome": "The top is a saddle that was converged on DFT's forces, with a negative curvature along its mode. DFT relaxations from its two sides gave the structures before and after it. Those could stop at 0.05 eV/Å, so either may be a shelf and no true minimum.", "top_above_the_reactants_eV": {"rev-vdW-DF2": 0.74, "r²SCAN+rVV10": 0.86, "optB88-vdW": 0.68, "RPBE": 0.51, "range": "0.35 eV, 50% of their mean size (0.18 eV without RPBE)"}, "reaction_energy_eV": {"rev-vdW-DF2": 0.57, "r²SCAN+rVV10": 0.64, "optB88-vdW": 0.46, "RPBE": 0.32, "range": "0.32 eV, 64% of their mean size (0.18 eV without RPBE)", "signs": "agree"}, "rates": {"about": "By transition-state theory, at kT/h over the highest in free energy of the top and the two sides, with no tunnelling, diffusion or count of equivalent paths. Where two fragments meet, a constant is per site, and is to be multiplied by both coverages. The adsorbate's atoms vibrate harmonically on a rigid slab, with imaginary modes and those under 50 cm⁻¹ raised to that, which understates the entropy of what is loosely bound.", "°C": [200, 300, 400], "forward": {"rev-vdW-DF2_zero_point_change_to_the_top_eV": -0.07, "rev-vdW-DF2_prefactor_over_the_top_at_300_°C_per_s": "3.7e+13", "log10_rate_constant_per_s": {"rev-vdW-DF2": [6.3, 7.7, 8.6], "r²SCAN+rVV10": [5.0, 6.6, 7.7], "optB88-vdW": [7.0, 8.2, 9.1], "RPBE": [8.7, 9.6, 10.3], "range": [3.7, 3.0, 2.6], "range_without_RPBE": [2.0, 1.6, 1.4]}}, "backward": {"rev-vdW-DF2_zero_point_change_to_the_top_eV": -0.01, "rev-vdW-DF2_prefactor_over_the_top_at_300_°C_per_s": "4.8e+12", "log10_rate_constant_per_s": {"rev-vdW-DF2": [11.0, 11.3, 11.5], "r²SCAN+rVV10": [10.4, 10.8, 11.1], "optB88-vdW": [10.4, 10.8, 11.1], "RPBE": [10.7, 11.0, 11.3], "range": [0.6, 0.5, 0.4], "range_without_RPBE": [0.6, 0.5, 0.4]}}}, "in_rev-vdW-DF2": {"apart": {"cyclo[C(C)CCHCHCH]*": "C to 2 Al and 1 Sc; C to 1 Al and 1 Sc (×2); C to 1 Sc (×3)", "CCHCHCHCC*": "C to 2 Al and 1 Sc (×2); C to 1 Sc"}, "along_the_path": {"before": {"eV_against_the_top_on_the_structures_mesh": -0.06, "parting_C2–C3_Å": 1.66, "bonded": "C to 2 Al and 1 Sc (×2); C to 1 Sc"}, "top": {"eV_against_the_top_on_the_structures_mesh": 0.0, "parting_C2–C3_Å": 1.99, "bonded": "C to 2 Al and 1 Sc (×2); C to 1 Sc"}, "after": {"eV_against_the_top_on_the_structures_mesh": -0.15, "parting_C2–C3_Å": 2.71, "bonded": "C to 2 Al and 1 Sc (×2); C to 1 Sc"}}, "at_the_top": {"bonds_to_the_slab_Å": {"C1–Al(s)": [2.03, 2.04], "C1–Sc(s)": [2.18], "C2–Sc(s)": [2.3], "C3–Sc(s)": [2.09], "C3–Al(s)": [2.23, 2.23]}, "own_bonds_Å": {"C1–C2": 1.38, "C3–C4": 1.42, "C4–H5": 1.09, "C4–C6": 1.39, "C6–H7": 1.09, "C2–C8": 1.38, "C6–C8": 1.41, "C8–H9": 1.09}, "bader_charge_e": -2.91, "bader_charges_e": {"C1": -1.48, "C2": -0.22, "C3": -1.27, "C4": -0.06, "H5": 0.03, "C6": -0.01, "H7": 0.03, "C8": 0.02, "H9": 0.04}, "work_function_eV": {"clean": 4.43, "with_it": 4.21}, "d_band_centre_of_the_bonded_atoms_when_clean_eV": 1.95, "largest_move_of_a_slab_atom_Å": 0.21, "wavenumbers_cm-1": "179i 61 145 179 259 296 364 390 524 528 560 626 706 809 821 897 990 1074 1105 1149 1287 1355 1421 1519 3070 3091 3114", "structure_Å": "C1 0.00 0.00 1.19; C2 -0.98 -0.56 2.00; C3 -2.61 -1.49 1.33; C4 -3.16 -1.82 2.60; H5 -4.10 -2.36 2.72; C6 -2.42 -1.39 3.70; H7 -2.72 -1.57 4.73; C8 -1.23 -0.72 3.34; H9 -0.53 -0.32 4.08; Sc(s) -1.42 -0.81 -0.25; Al(s) 1.58 -0.78 0.19; Al(s) 0.11 1.77 0.19; Al(s) -4.29 -0.73 0.09; Al(s) -2.77 -3.34 0.10"}}, "run_times": ["a search for a fragment's poses with the learned potential PET-MAD (73 atoms): 717 s on 16 vCPUs (AMD EPYC).", "a search for a step's saddles with the learned potential PET-MAD (73 atoms): 591 s on 16 vCPUs (Intel Xeon).", "rev-vdW-DF2 search for a saddle and its ends in our DFT code, with the learned potential PET-MAD choosing the steps, 2 runs (73 atoms): 159 to 665 s each on 16 vCPUs (AMD EPYC).", "rev-vdW-DF2 relaxation of a slab in our DFT code (64 atoms): 17 s on 16 vCPUs (AMD EPYC).", "rev-vdW-DF2 single point on a slab in our DFT code, with a search for lower electronic states, 3 runs (64 to 73 atoms): 14 to 185 s each on 16 vCPUs (AMD EPYC).", "r²SCAN+rVV10 single point on a slab in our DFT code, with a search for lower electronic states, 2 runs (64 to 73 atoms): 59 to 109 s each on 16 vCPUs (AMD EPYC).", "optB88-vdW single point on a slab in our DFT code, with a search for lower electronic states, 2 runs (64 to 73 atoms): 23 to 55 s each on 16 vCPUs (AMD EPYC).", "RPBE single point on a slab in our DFT code, with a search for lower electronic states, 2 runs (64 to 73 atoms): 12 to 40 s each on 16 vCPUs (AMD EPYC).", "searches for saddles and their ends with a learned potential, and not DFT (73 atoms): 20 s on one shared H100.", "rev-vdW-DF2 force constants of an adsorbate by finite differences in our DFT code, 2 runs (73 atoms): 251 to 325 s each on 16 vCPUs (AMD EPYC)."]}